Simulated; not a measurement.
{"formula": "LaNiSi3", "space_group": "I4mm", "property": "electric field gradients and quadrupole couplings", "method": {"name": "r²SCAN", "program": "our DFT code", "known_error": "In our tests on 74 crystals, 83 quadrupole couplings of various elements lay typically 10% from the measured ones, and within 25% four times in five, though small ones can be far off."}, "notes": ["The gradients are for atoms at rest. Vzz is the tensor's principal value of largest size. A coupling is the size of eQVzz/h, for the isotope's tabulated quadrupole moment Q (Stone, IAEA, INDC(NDS)-0833, 2021). A site's number counts its element's sites in the structure's order.", "The gradient at Ni is less sure than the known error says. In our repeats of gradients over 0.3 × 10²¹ V/m² that passed our other checks, our DFT code's and VASP's sizes differed by over a quarter at 17 of 48 sites of Ni and 12 of 44 of Ir, against 4% of all others."], "caution": "Some of these results are doubtful; see the notes after them.", "values": {"sites": {"La": {"Vzz_1e21_V_per_m2": 3.22, "asymmetry": 0.0, "Vzz_axis": "along c (towards a neighbouring Ni)", "isotope": "139La", "quadrupole_coupling_size_MHz": 16.1, "highest_NQR_line_MHz": 3.44}, "Ni": {"Vzz_1e21_V_per_m2": -0.67, "asymmetry": 0.0, "isotope": "61Ni", "quadrupole_coupling_size_MHz": 2.62, "highest_NQR_line_MHz": 1.31}, "Si1": {"Vzz_1e21_V_per_m2": -1.53, "asymmetry": 0.0}, "Si2": {"Vzz_1e21_V_per_m2": 4.35, "asymmetry": 0.29}}}, "structure": {"cell": {"a": 4.224, "c": 9.497}, "sites": [["La", "2a", 0, 0, 0], ["Ni", "2a", 0, 0, 0.3469], ["Si", "2a", 0, 0, 0.5934], ["Si", "4b", 0, 0.5, 0.2437]], "relaxed_in": "r²SCAN", "starting_structure": "a calculated one from the Open Quantum Materials Database"}, "ground_state": {"method": "r²SCAN", "program": "our DFT code", "energy_above_hull_meV_per_atom": 1, "magnetic_order": "none"}, "notes_on_the_results": {"notes": ["At Ni, Si1 and Si2, a coarser mesh of k-points may change the gradient by up to a quarter, or by 0.04 × 10²¹ V/m² where it is small.", "The remaining notes are on the crystal's structure and ground state.", "Learned potentials relaxed some other structures of this formula and put them higher, and DFT didn't calculate them, so one may still be lower."]}, "run_times": {"this_property": ["Our DFT code, r²SCAN single point with electric field gradients, 2 runs (5 atoms): 23 s (2,304 k-points) and 42 s (4,800 k-points) on 4 vCPUs (AMD EPYC)."]}}